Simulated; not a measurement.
{"formula": "Rb2KScBr6", "space_group": "C2/m", "property": "spin–orbit splittings at the band edges", "method": {"name": "r²SCAN with spin–orbit coupling", "program": "dft", "known_error": "In our tests on 11 semiconductors with no atom heavier than tellurium, r²SCAN's split-off energies were typically 5% under the measured ones (in Carrier and Wei, arXiv:cond-mat/0403409), while its gaps are usually too narrow, and its spin splittings have had only one test against measurement (Sakano et al., arXiv:1205.3005)."}, "notes": ["The bands, and so the gap, were made self-consistent with spin–orbit coupling, with no atom moved.", "The crystal has an inversion, which with time reversal keeps every level twofold, so no band's spins are split.", "Coordinates of k are in the reciprocal axes of the conventional cell.", "The remaining notes are on the crystal's structure and ground state.", "The gap of a halide in r²SCAN+rVV10 is typically 25 to 35% too narrow, by our tests."], "values": {"r²SCAN_gap_without_the_coupling_eV": 3.77, "r²SCAN_gap_with_the_coupling_eV": 3.72, "valence_top_at": "near k = (0.5, 0, 0)", "conduction_bottom_at": "zone-boundary point k = (1, 0, 0)", "valence_spin_splitting_meV": 0, "valence_spin_splitting_coefficient_α_eV_Å": 0, "conduction_spin_splitting_meV": 0, "conduction_spin_splitting_coefficient_α_eV_Å": 0}, "structure": {"cell": {"a": 13.313, "b": 7.736, "c": 8.161, "beta": 123.04}, "sites": [["Rb", "4i", 0.2395, 0, 0.7339], ["K", "2a", 0, 0, 0], ["Sc", "2d", 0, 0.5, 0.5], ["Br", "4i", 0.2776, 0, 0.186], ["Br", "8j", 0.058, 0.2605, 0.335]], "relaxed_in": "r²SCAN+rVV10", "starting_structure": "a calculated one from the Open Quantum Materials Database"}, "ground_state": {"method": "r²SCAN+rVV10", "program": "dft", "energy_above_hull_meV_per_atom": 22, "magnetic_order": "none"}, "notes_on_the_results": {"notes": ["Without the coupling, the conduction edge at the zone-boundary point k = (1, 0, 0) has three levels within 226 meV. With it, the second pair of levels there lies 138 meV higher than the first, and the third 231 meV higher. The closest fit to one threefold level has a split-off energy of 40 meV. That doesn't count as a value, since unrelated levels can fit so small an energy by chance.", "Without the coupling, the valence edge isn't a threefold level that lies clear of the other bands, so it gets no split-off energy.", "The remaining notes are on the crystal's structure and ground state.", "Another structure of this formula, one from OQMD in space group P2_1/c, lies 9 meV per atom below the crystal."]}, "run_times": {"this_property": ["r²SCAN single point, 2 runs (10 atoms): 15 s (3×3×3 k-mesh) and 33 s (5×5×5 k-mesh) on 4 vCPUs (Intel Xeon).", "r²SCAN single point with band energies (10 atoms, 3×3×3 k-mesh, bands at 62 k-points): 7 s on 16 vCPUs (Intel Xeon).", "r²SCAN single point with band energies (10 atoms, 3×3×3 k-mesh, bands at 17 k-points): 13 s on 4 vCPUs (Intel Xeon).", "r²SCAN+SOC single point with band energies (10 atoms, 3×3×3 k-mesh, with a search for the band edges over many further k-points): 16 s on 16 vCPUs (Intel Xeon).", "Together these used 10 vCPU-minutes."]}}